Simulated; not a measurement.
{"formula": "Ca2SiO4", "space_group": "Pnma", "property": "large polarons", "method": {"name": "r²SCAN, by Fröhlich's model and Feynman's solution of it, from the band masses, the Born charges and the vibrations at Γ", "program": "dft", "known_error": "In our tests on six simple semiconductors and halides, the electrons' coupling lay within 20% of the value that follows from measurements in five (listed by Devreese, arXiv:cond-mat/0004497) and was half of it in CuCl (whose measured phonon we took from memory), and holes, edges of d or f bands and compounds of Pb, Bi or Po weren't tested."}, "notes": ["Masses are in electron masses, at the polar phonons' energy from each band edge, and α is the Fröhlich coupling. The model leaves out short-range forces, which can trap a carrier whatever its α.", "Here k is in the reciprocal vectors of the cell that is given.", "The remaining notes are on the crystal's structure and ground state.", "The gap in r²SCAN is typically 20 to 30% too narrow, by our tests."], "caution": "Some of these results are doubtful; see the notes after them.", "structure": {"cell": {"a": 11.208, "b": 6.747, "c": 5.075}, "sites": [["Ca", "4a", 0, 0, 0], ["Ca", "4c", 0.2193, 0.25, 0.4904], ["Si", "4c", 0.4036, 0.25, 0.9272], ["O", "4c", 0.0391, 0.25, 0.7027], ["O", "4c", 0.4073, 0.25, 0.2475], ["O", "8d", 0.1623, 0.5555, 0.297]], "relaxed_in": "r²SCAN", "starting_structure": "a measured one from the Crystallography Open Database"}, "values": {"electron_frohlich_coupling": 2.5, "electron_polaron_binding_meV": 174, "electron_polaron_mass_m_e": 0.97, "hole_frohlich_coupling": 7.6, "hole_polaron_binding_meV": null, "hole_polaron_mass_m_e": null, "mean_longitudinal_polar_phonon_meV": 67}, "ground_state": {"method": "r²SCAN", "program": "dft", "energy_above_hull_meV_per_atom": 0, "magnetic_order": "none"}, "notes_on_the_results": {"notes": ["ε∞ is 2.82 and ε₀ is 7.62, and 1/ε∞ − 1/ε₀, as a mean over directions, is 0.223. The longitudinal polar modes that screen most lie between 45 and 122 meV.", "Electrons, at Γ: the conductivity mass is 0.59, and α uses ⟨√m⟩² = 0.59. Summed over the polar modes, α is 2.50, and with a mean phonon of 67 meV the length √(ħ/2mω) is 9.8 Å. The polaron is bound by 174 meV, and its mass is 0.97.", "Holes, at a point near k = (0, 0, 0.38): the conductivity mass is 4.1, and α uses ⟨√m⟩² = 5.4, over 2 bands. Summed over the polar modes, α is 7.60, and with a mean phonon of 67 meV the length √(ħ/2mω) is 3.3 Å. The polaron is bound by 606 meV, and its mass is 420. With the band's anisotropy, the coupling is taken to add to the polaron's mass as α = 9.83 would in a round band. The bands' mixing, which is left out, would make the polaron heavier. By direction and band, the masses run from about 2.0 to 110 or more, so one mass stands for them only roughly. The polaron's binding and mass count as no value, since so strongly coupled a carrier may well trap itself and hop, which a large polaron's model doesn't describe."]}, "run_times": {"this_property": ["r²SCAN DFPT Γ-point phonons, permittivity and Born charges with their ground state (28 atoms, 24 k-points): 11 min on 16 vCPUs (AMD EPYC).", "r²SCAN single point with band energies, 2 runs (28 atoms, 24 k-points): 7 s (bands at 56 k-points) and 28 s (bands at 106 k-points) on 16 vCPUs.", "r²SCAN single point with band energies (28 atoms, 24 k-points, bands at 1 k-point): 6 s on 4 vCPUs (AMD EPYC).", "Together these used 3.1 vCPU-hours."]}}